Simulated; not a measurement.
{"formula": "In3GaSb4", "space_group": "I-42m", "property": "a calculation that gave no result", "of": {"calculation": "an absorption spectrum with spin–orbit coupling", "settings": {"gap": "HSE06", "wavelength": 589, "thickness": 500}}, "method": {"name": "an absorption spectrum with spin–orbit coupling, for the crystal as relaxed in r²SCAN+rVV10", "program": "dft"}, "notes": ["The remaining notes are on the crystal's structure and ground state.", "The ground state's two gaps alone don't show whether spin–orbit coupling has inverted the bands.", "With spin–orbit coupling a gap in r²SCAN+rVV10 is usually too narrow, unless the bands are inverted, so it needn't be nearer the real one than the gap without."], "caution": "The crystal's structure or ground state is in some doubt; see the notes after the results.", "structure": {"cell": {"a": 6.419, "c": 12.813}, "sites": [["In", "2a", 0, 0, 0], ["In", "4d", 0, 0.5, 0.25], ["Ga", "2b", 0, 0, 0.5], ["Sb", "8i", 0.2384, 0.2384, 0.3794]], "relaxed_in": "r²SCAN+rVV10", "starting_structure": "a calculated one from the Alexandria database"}, "ground_state": {"method": "r²SCAN+rVV10", "program": "dft", "energy_above_hull_meV_per_atom": 5, "magnetic_order": "none"}, "notes_on_the_results": {"notes": ["With spin–orbit coupling r²SCAN's bands have no gap, against 0.17 eV without it, and a metal's spectrum with the coupling hasn't been set up here.", "The remaining notes are on the crystal's structure and ground state.", "In r²SCAN+rVV10, a gap as narrow as this crystal's is often half the real one, or less."]}, "run_times": {"this_calculation": ["r²SCAN single point, 2 runs (8 atoms): 7 s (32 k-points) and 12 s (147 k-points) on 4 vCPUs (AMD EPYC).", "r²SCAN single point with band energies, 3 runs (8 atoms, 5×5×5 k-mesh): from 10 s (bands at 3 k-points) to 24 s (bands at 61 k-points) on 4 vCPUs (AMD EPYC), summing to 44 s.", "r²SCAN+SOC single point with band energies (8 atoms, 75 k-points, with a search for the band edges over many further k-points): 32 s on 16 vCPUs (AMD EPYC).", "Together these used 13 vCPU-minutes."]}}